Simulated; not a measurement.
{"formula": "Y2AgAl", "space_group": "Pmma", "property": "orbital make-up of the electronic states", "method": {"name": "r²SCAN, with Löwdin's projections of the states", "program": "our DFT code", "known_error": "In our tests on 61 crystals, our DFT code and VASP agreed within 0.05 eV on a centre and 1 point on a share nine times in ten, but another choice of orbitals often changes a share by 10 to 60% of itself, and typically moves a centre by 0.1 eV, or by 0.3 for an early metal's d and 0.7 for a metal's p."}, "notes": ["Our DFT code projects the states on free atoms' orbitals, made orthogonal by Löwdin's method, and our own script averages over energy, so counts and shares are approximate.", "A shell's centre is the mean energy of the middle 80% of its filled states, over all its element's atoms, and its marks are the means around their 10% and 90% points. Its count includes its share of the bonds, so a formally empty shell has one too.", "Energies are from the Fermi level, and states are counted down to −12 eV, or −17 for Y 4d and Al 3p. A shell may have gaps between its marks, so its centre is a mean and needn't be a level. Weight in a distant band can pull a mark far out, and the centre too.", "Densities of states are of both spins, and are converged to about 5%, except beside narrow peaks and in dips. Those at the Fermi level are averaged over about 0.1 eV, so beside a steep edge they take in its tail.", "The rest of the states lies in shells that aren't named, such as most elements' outer s, or in no orbital, as between the atoms. Most metals' empty p shells aren't projected on, so their neighbours' counts and shares take in part of that weight.", "The d shell of Y is wide enough to take in part of the neighbours' states, so its weight in the filled states and at the Fermi level can be too high."], "structure": {"cell": {"a": 5.118, "b": 3.583, "c": 10.339}, "sites": [["Y", "2e", 0.25, 0, 0.1173], ["Y", "2e", 0.25, 0, 0.62], ["Ag", "2f", 0.25, 0.5, 0.3551], ["Al", "2f", 0.25, 0.5, 0.8649]], "relaxed_in": "r²SCAN", "starting_structure": "a calculated one from the Alexandria database"}, "values": {"filled_shells": {"Y 4d": {"electrons_per_atom": 2.2, "centre_eV": -1.89, "lower_mark_eV": -5.1, "upper_mark_eV": -0.2}, "Ag 4d": {"electrons_per_atom": 9.7, "centre_eV": -5.17, "lower_mark_eV": -5.5, "upper_mark_eV": -4.7}, "Al 3p": {"electrons_per_atom": 2.3, "centre_eV": -1.96, "lower_mark_eV": -4.6, "upper_mark_eV": -0.5}}, "states_at_the_fermi_level_per_eV_per_atom": 0.54, "mean_states_per_eV_per_atom_in_ranges_from_the_fermi_level": {"−1.5 to 0 eV": 0.62, "−0.3 to 0 eV": 0.7, "0 to 0.3 eV": 0.45, "0 to 1.5 eV": 0.77}, "shares_at_the_fermi_level_percent": {"Y 4d": 68, "Al 3p": 14, "Ag 4d": 3, "the rest": 15}, "states_at_the_fermi_level_per_eV_per_atom_of_its_element": {"Y 4d": 0.74, "Ag 4d": 0.056, "Al 3p": 0.31}}, "ground_state": {"method": "r²SCAN", "program": "our DFT code", "energy_above_hull_meV_per_atom": 11, "magnetic_order": "none"}, "notes_on_the_results": {"notes": ["Within 1.5 eV of the Fermi level the density of states, per eV and atom and averaged over about 0.1 eV, is highest (1.15) at the upper end of that range. Within 1.5 eV of the Fermi level it is lowest (0.39) at +0.30 eV."]}, "run_times": {"this_property": ["Our DFT code, r²SCAN single point with density of states (8 atoms, 280 k-points, 1,638-point k-mesh for the density of states): 20 s on 16 vCPUs (AMD EPYC)."]}}